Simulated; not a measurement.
{"formula": "Rb3GaO3", "space_group": "C2/m", "property": "spin–orbit splittings at the band edges", "method": {"name": "r²SCAN with spin–orbit coupling", "program": "dft", "known_error": "In our tests on 11 semiconductors with no atom heavier than tellurium, r²SCAN's split-off energies were typically 5% under the measured ones (in Carrier and Wei, arXiv:cond-mat/0403409), while its gaps are usually too narrow, and its spin splittings have had only one test against measurement (Sakano et al., arXiv:1205.3005)."}, "notes": ["The bands, and so the gap, were made self-consistent with spin–orbit coupling, with no atom moved.", "The crystal has an inversion, which with time reversal keeps every level twofold, so no band's spins are split.", "The remaining notes are on the crystal's structure and ground state.", "The gap in r²SCAN is typically 20 to 30% too narrow, by our tests."], "structure": {"cell": {"a": 7.403, "b": 11.461, "c": 6.795, "beta": 103.7}, "sites": [["Rb", "4g", 0, 0.1935, 0], ["Rb", "4h", 0, 0.2624, 0.5], ["Rb", "4i", 0.3719, 0, 0.1539], ["Ga", "4i", 0.1644, 0, 0.6483], ["O", "4i", 0.097, 0, 0.356], ["O", "8j", 0.2163, 0.368, 0.2342]], "relaxed_in": "r²SCAN", "starting_structure": "a calculated one from the Materials Project"}, "values": {"r²SCAN_gap_without_the_coupling_eV": 3.15, "r²SCAN_gap_with_the_coupling_eV": 3.15, "valence_top_at": "Γ", "conduction_bottom_at": "Γ", "valence_spin_splitting_meV": 0, "valence_spin_splitting_coefficient_α_eV_Å": 0, "conduction_spin_splitting_meV": 0, "conduction_spin_splitting_coefficient_α_eV_Å": 0}, "ground_state": {"method": "r²SCAN", "program": "dft", "energy_above_hull_meV_per_atom": 0, "magnetic_order": "none"}, "notes_on_the_results": {"notes": ["Without the coupling, neither edge is a threefold level that lies clear of the other bands, so no split-off energy is given."]}, "run_times": {"this_property": ["r²SCAN+SOC single point with band energies (14 atoms, 36 k-points, with a search for the band edges over many further k-points): 15 s on 16 vCPUs (AMD EPYC)."]}}